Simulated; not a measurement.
{"formula": "BaNi2As4", "space_group": "Immm", "property": "electric field gradients and quadrupole couplings", "method": {"name": "r²SCAN", "program": "our DFT code", "known_error": "In our tests on 74 crystals, 83 quadrupole couplings of various elements lay typically 10% from the measured ones, and within 25% four times in five, though small ones can be far off."}, "notes": ["The gradients are for atoms at rest. Vzz is the tensor's principal value of largest size. A coupling is the size of eQVzz/h, for the isotope's tabulated quadrupole moment Q (Stone, IAEA, INDC(NDS)-0833, 2021). A site's number counts its element's sites in the structure's order.", "The gradient at Ni is less sure than the known error says. In our repeats of gradients over 0.3 × 10²¹ V/m² that passed our other checks, our DFT code's and VASP's sizes differed by over a quarter at 17 of 48 sites of Ni and 12 of 44 of Ir, against 4% of all others."], "caution": "Some of these results are doubtful; see the notes after them.", "structure": {"cell": {"a": 6.068, "b": 6.785, "c": 7.157}, "sites": [["Ba", "2a", 0, 0, 0], ["Ni", "4f", 0.2199, 0.5, 0], ["As", "4h", 0, 0.233, 0.5], ["As", "4j", 0.5, 0, 0.2439]], "relaxed_in": "r²SCAN", "starting_structure": "a calculated one from the Alexandria database"}, "values": {"sites": {"Ba": {"Vzz_1e21_V_per_m2": 5.6, "asymmetry": 0.67, "isotope": "137Ba", "quadrupole_coupling_size_MHz": 31.9, "highest_NQR_line_MHz": 17.1}, "Ni": {"Vzz_1e21_V_per_m2": 3.23, "asymmetry": 0.91, "isotope": "61Ni", "quadrupole_coupling_size_MHz": 12.6, "highest_NQR_line_MHz": 7.14}, "As1": {"Vzz_1e21_V_per_m2": -22.5, "asymmetry": 0.5, "Vzz_axis": "along a", "isotope": "75As", "quadrupole_coupling_size_MHz": 169, "highest_NQR_line_MHz": 88.1}, "As2": {"Vzz_1e21_V_per_m2": 17.5, "asymmetry": 0.48, "Vzz_axis": "along b", "isotope": "75As", "quadrupole_coupling_size_MHz": 132, "highest_NQR_line_MHz": 68.4}}}, "ground_state": {"method": "r²SCAN", "program": "our DFT code", "energy_above_hull_meV_per_atom": 53, "magnetic_order": "none"}, "notes_on_the_results": {"notes": ["By Löwdin's projections, As1's p orbital along the axis of Vzz holds 1.43 electrons, and the two across it 1.05 each on average; As2's p orbital along the axis of Vzz holds 1.03 electrons, and the two across it 1.28 each on average. These counts move charge from anions to cations, so they compare only between sites with like neighbours, and to about 0.03 electron. In our tests such counts followed large changes of a gradient, but not always those of about 10%.", "At Ba and Ni, a coarser mesh of k-points may change the gradient by up to a quarter, or by 0.04 × 10²¹ V/m² where it is small.", "Where the asymmetry is near 1, Vzz's sign and axis say little."]}, "run_times": {"this_property": ["Our DFT code, r²SCAN single point with electric field gradients, 2 runs (7 atoms): 14 s (11×11×11 k-mesh) and 28 s (14×14×14 k-mesh) on 16 vCPUs (Intel Xeon).", "Our DFT code, r²SCAN single point (7 atoms, 9×9×9 k-mesh): 69 s on 4 vCPUs (Intel Xeon).", "Together these used 16 vCPU-minutes."]}}